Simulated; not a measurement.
{"formula": "Ba8RhPtAg2", "space_group": "P2/m", "property": "Bader charges", "method": {"name": "r²SCAN, with Bader's analysis of the density", "program": "our DFT code", "known_error": "In our tests on over 100 crystals, our DFT code's and VASP's mean charges of an element differed by 0.01 e in the median, and by about 0.3 e at most, in perchlorates, where our DFT code's match a calculation with all the electrons."}, "notes": ["A Bader charge is not an oxidation state: in a salt it's usually smaller, and in an alloy it also counts how the atoms share the space.", "Our own script averages the atoms' charges, and gives any maximum of the density on a bond between two like atoms of a non-metal or metalloid to those atoms.", "Electrons between the atoms, as in an electride, count as an atom's unless the density has a maximum there.", "The values leave out spin–orbit coupling."], "structure": {"cell": {"a": 7.673, "b": 9.441, "c": 7.771, "beta": 90.53}, "sites": [["Ba", "2m", 0.26, 0, 0.2964], ["Ba", "2n", 0.2688, 0.5, 0.3036], ["Ba", "4o", 0.2054, 0.2451, 0.8267], ["Rh", "1a", 0, 0, 0], ["Pt", "1b", 0, 0.5, 0], ["Ag", "2l", 0.5, 0.2464, 0.5]], "relaxed_in": "r²SCAN", "starting_structure": "a calculated one from the Alexandria database"}, "values": {"mean_charges_e": {"Ba": 0.88, "Rh": -2.02, "Pt": -1.94, "Ag": -1.55}, "mean_basin_volumes_Å3": {"Ba": 44.3, "Rh": 47.9, "Pt": 49.7, "Ag": 55.5}}, "ground_state": {"method": "r²SCAN", "program": "our DFT code", "energy_above_hull_meV_per_atom": 29, "magnetic_order": "none"}, "run_times": {"this_property": ["Our DFT code, r²SCAN single point with Bader charges (12 atoms, 160 k-points): 27 s on 16 vCPUs (AMD EPYC)."]}}